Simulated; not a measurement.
{"formula": "Tb(HCO2)3", "space_group": "R3m", "property": "lattice thermal conductivity", "of": {"temperature_K": 300}, "method": {"name": "the phonons' Boltzmann equation with three-phonon, four-phonon and isotope scattering, and wave-like tunnelling between branches, on forces from r²SCAN", "program": "Our DFT code, phono3py 4.13 and FourPhonon 1.3, with our own scripts for the force constants", "known_error": "In our tests near 300 K, some in PBEsol, crystals that were too anharmonic for this method or had imaginary modes came out at 0.3 to 4 times the measured value."}, "notes": ["The crystal is taken as perfectly ordered, and any mixing of its elements on one kind of site, as in a solid solution, would usually lower the conductivity, and greatly if their masses differ widely.", "An element's sites are numbered in the order in which the structure lists them.", "Wavevectors q are in the reciprocal axes of the conventional cell. After ≡ comes the shortest equivalent one.", "Our tests of these vibrations against measurement had no crystal with a partly filled 4f shell in the core.", "The remaining notes are on the crystal's structure and ground state.", "Tb is calculated as trivalent, with its 4f electrons held in the core, so their moment and levels are left out. Its PAW file is pslibrary's, regenerated with an added f projector that was set by agreement with VASP.", "Tb's filled 4f level can really lie above the anions' bands, and narrow the gap greatly.", "The gap in r²SCAN is usually too narrow, unless a real 4f level lies inside it."], "caution": "Some of these results are doubtful; see the notes after them.", "values": {"conductivity_W_per_m_K": null}, "structure": {"cell": {"a": 10.377, "c": 3.968}, "sites": [["Tb", "3a", 0, 0, 0], ["H", "9b", 0.1614, 0.8386, 0.4752], ["C", "9b", 0.1797, 0.8203, 0.212], ["O", "9b", 0.1317, 0.8683, 0.9836], ["O", "9b", 0.2493, 0.7507, 0.1608]], "relaxed_in": "r²SCAN", "starting_structure": "a calculated one from the Materials Project"}, "ground_state": {"method": "r²SCAN", "program": "our DFT code", "energy_above_hull_meV_per_atom": 128, "magnetic_order_without_4f_moments": "none"}, "notes_on_the_results": {"notes": ["The conductivity isn't settled, since the calculation gives its phonons a mean width of 29.0% of their frequencies, counting none as over 100%, which is too wide for the method, whose limit is 8%. That width may be the method's error, since the crystal has stiff bonds, with phonons up to 3062 cm⁻¹, and where such bonds swing, as in a molecular ion, this method can overstate four-phonon scattering. Without four-phonon scattering, whose calculated rates are unsure once they are so high, the mean width would be 2.0%. The fitted force constants give no imaginary phonon.", "The solution itself came to 1.89 W/(m K), as a mean over directions. That and the figures below may be far off, and count as no values. In our tests, crystals that were too anharmonic mostly came out at 0.4 to 0.9 times their measured conductivities, but CuI at 4 times. The force constants were fitted to the forces in 108 randomly displaced supercells, with Born charges found by perturbation theory in our DFT code with r²SCAN.", "By direction, the solution came to 1.61 W/(m K) in the plane of a and b, and 2.44 along c.", "The heat capacity is 2.34 MJ/(m³ K). In displacements as large as classical thermal motion's, the cubic forces are 14% of the harmonic ones. The strongest bonds set that figure, which says little of a loosely held atom. Over all the modes, most of which carry little heat, the phonons' widths are on average 29.0% of their frequencies, and would be 2.0% without four-phonon scattering. Four-phonon collisions make 36% of the scattering of those that carry the heat.", "Half of the heat is carried by phonons below 50 cm⁻¹, and nine tenths below 105, in a spectrum that reaches 3062 and whose widest gap runs from 1694 to 3059. Half is carried by free paths of over 17 nm, in modes that hold 0.52% of the heat capacity. Half is carried by phonons that are faster than 3.0 km/s, and half by those that live longer than 4.3 ps. These medians follow whichever modes still carry the heat, so more scattering can raise them.", "By frequency, 30% of the heat is carried below 40 cm⁻¹, and from there, in steps of 20 cm⁻¹, the shares are 30, 19, 10, 4, 2 and 1%, with 4% above 160. By branch, counted from the lowest at each wavevector, the first 6 carry 31, 36, 24, 3, 1 and 1%, and the other 33 together 4%.", "These are the 8 modes with the largest shares of the heat on this mesh of 825 wavevectors, each with its number of equivalent wavevectors, its frequency, speed and lifetime, and their joint share: branch 2 at q = (1/5, 0, 0), ×6, 23 cm⁻¹, 3.1 km/s, 25 ps, 7.8%; branch 3 at q = (1/5, 0, 0), ×6, 45 cm⁻¹, 5.8 km/s, 5.9 ps, 6.4%; branch 1 at q = (1/5, 0, 0), ×6, 22 cm⁻¹, 3.0 km/s, 18 ps, 5.2%; branch 3 at q = (0, 1/5, 1/11), ×6, 63 cm⁻¹, 5.4 km/s, 4.2 ps, 3.6%; branch 3 at q = (0, 0, 1/11), ×2, 45 cm⁻¹, 5.7 km/s, 7.8 ps, 3.2%; branch 1 at q = (1/5, 0, 1/11), ×6, 36 cm⁻¹, 3.3 km/s, 8.8 ps, 2.8%; branch 2 at q = (1/5, 0, 1/11), ×6, 36 cm⁻¹, 3.3 km/s, 8.9 ps, 2.8%; branch 1 at q = (0, 1/5, 1/11), ×6, 27 cm⁻¹, 2.5 km/s, 14 ps, 2.8%. The modes nearest Γ also stand for the longer waves that the mesh misses, so their shares, and those of the lowest frequencies, depend on the mesh. The four-phonon rates are sampled at random, so the lifetime and share of a mode that is scattered mostly that way can be far off.", "It would be 74% higher without four-phonon scattering, the same with one isotope of each element, and the same by relaxation times. The rise without four-phonon scattering is more than those collisions' share suggests, partly since it rests on modes with little other scattering, which are sampled coarsely. Tunnelling between modes gives 32% of it, or 0.60 W/(m K), which is left out of the shares of the heat above. Our own correction for the longest sound waves, which phono3py's mesh samples poorly, gives 13% of the conductivity. In grains of 100 nm, whose walls scatter every phonon, it is 1.62 W/(m K), or 86% as much. That includes 0.59 W/(m K) of tunnelling, which was calculated again with the walls' scattering added to the modes' widths. Of the heat in those grains, tunnelling aside, half is carried below 57 cm⁻¹ and nine tenths below 119, and the lowest three branches carry 89%. With tunnelling, the conductivity within such a grain is 1.36 W/(m K) along a, 1.36 along b and 2.15 along c. Tunnelling isn't calculated again for the mean values without four-phonon scattering and with one isotope of each element, but is held at 0.60 W/(m K).", "By the fitted force constants, the lowest optical mode at Γ is 144 cm⁻¹, moving the atoms mostly perpendicular to c, with 92% of its kinetic energy on O (74% on O1 and 18% on O2); and the lowest mode of the waves that double the cell, at q = (0, 1/2, 1) ≡ (1/2, 1/2, 0), is 66 cm⁻¹, with 76% of its kinetic energy on Tb and 19% on O (10% on O2). A mode can be low because its atoms are heavy, so these shares needn't show which atom is held most loosely.", "At 300 K its phonons are strongly damped. Heat then also shifts their frequencies, which is left out, and can change the value by a third or more. The widths and the four-phonon share may be too high, and the conductivity too low, since the crystal has stiff bonds, with phonons up to 3062 cm⁻¹, and where such bonds swing, as in a molecular ion, this method can overstate four-phonon scattering. The 4f levels of Tb, which scatter phonons and hold heat in a real crystal, are left out. Hydrogen's zero-point motion is large, and its effect on the force constants is left out. In our test, r²SCAN gave LiH 1.5 times its measured conductivity, and NaH 3 times a pressed pellet's.", "A separate calculation of its harmonic spectrum, by frozen waves, found no imaginary mode at its own wavevectors."]}, "run_times": {"this_property": ["Drawing of randomly displaced supercells: 2 s on 4 vCPUs (Intel Xeon).", "Our DFT code, r²SCAN single point, 78 runs: from 9 s (39 atoms, 2×2×2 k-mesh) to 20 s (65 atoms, 6 k-points) on 4 vCPUs (AMD EPYC), summing to 18 min.", "Our DFT code, r²SCAN single point, 34 runs (65 atoms): from 7 s to 11 s (both of those: 2×2×2 k-mesh) on 16 vCPUs, summing to 5.0 min.", "Our DFT code, r²SCAN DFPT permittivity and Born charges with their ground state (13 atoms, 112 k-points): 36 s on 16 vCPUs (AMD EPYC).", "phono3py and FourPhonon, phonon Boltzmann transport with three-phonon scattering and randomly sampled four-phonon processes, after a fit of force constants to given forces (13 atoms, 825 three-phonon q-points): 2.9 min on 16 vCPUs (Intel Xeon).", "Together these used 3.5 vCPU-hours."]}}